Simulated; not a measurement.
{"formula": "Ag2Al2SeS3", "space_group": "C2", "property": "Bader charges", "method": {"name": "r²SCAN, with Bader's analysis of the density", "program": "our DFT code", "known_error": "In our tests on over 100 crystals, our DFT code's and VASP's mean charges of an element differed by 0.01 e in the median, and by about 0.3 e at most, in perchlorates, where our DFT code's match a calculation with all the electrons."}, "notes": ["A Bader charge is not an oxidation state: in a salt it's usually smaller, and in an alloy it also counts how the atoms share the space.", "Our own script averages the atoms' charges, and gives any maximum of the density on a bond between two like atoms of a non-metal or metalloid to those atoms.", "The remaining notes are on the crystal's structure and ground state.", "r²SCAN puts Cu's and Ag's filled d levels too high, so such a compound's gap is typically 0.6 to 1.1 eV too narrow, and can close."], "structure": {"cell": {"a": 11.923, "b": 5.751, "c": 5.847, "beta": 118.53}, "sites": [["Ag", "4c", 0.1339, 0, 0.871], ["Al", "4c", 0.127, 0.5177, 0.3822], ["Se", "2a", 0, 0.2957, 0], ["S", "2b", 0, 0.7198, 0.5], ["S", "4c", 0.2508, 0.267, 0.7026]], "relaxed_in": "r²SCAN", "starting_structure": "a calculated one from the Open Quantum Materials Database"}, "values": {"mean_charges_e": {"Ag": 0.42, "Al": 2.32, "Se": -1.3, "S": -1.4}, "mean_basin_volumes_Å3": {"Ag": 22.0, "Al": 5.5, "Se": 33.4, "S": 29.3}}, "ground_state": {"method": "r²SCAN", "program": "our DFT code", "energy_above_hull_meV_per_atom": 3, "magnetic_order": "none"}, "run_times": {"this_property": ["Our DFT code, r²SCAN single point with Bader charges (8 atoms, 245 k-points): 29 s on 4 vCPUs (AMD EPYC)."]}}